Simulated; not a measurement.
{"formula": "Co3V2O8", "space_group": "Cmc2_1", "property": "magnetic ordering temperature, exchange couplings and magnons", "method": {"name": "r²SCAN+U (U = 2.3 eV on Co and 1 eV on V) fit to collinear orders' energies, with a classical Monte Carlo", "program": "The DFT code and UppASD 6.0.2", "known_error": "On oxides and fluorides with a U it was mostly too low, and came within a quarter of the measured ordering temperature for 7 of 9 in our first test but only 1 of 11 in a second, where it gave 0.1 to 2 times the measured one, and it was far too high for a ferromagnetic iodide."}, "notes": ["The couplings are from the energies of collinear orders, with the relaxed crystal held. 45 runs were made, in cells of up to 52 atoms. The k-meshes have 16 to 45 points.", "The Curie–Weiss temperature is much rougher than an ordering temperature, and can have the wrong sign where couplings compete.", "A coupling's neighbours are the number of such pairs that an atom of its first site has, on average.", "With the same couplings, quantum spins S would have mean-field and Curie–Weiss temperatures (S + 1)/S times as large as these classical ones.", "With a U the couplings and magnons may still be too strong. Classical spins order too low, which can hide that in the temperature.", "An element's sites are numbered as they come in the structure.", "The remaining notes are on the crystal's structure and ground state.", "The crystal's structure is within 0.1 Å of space group Cmce.", "In our tests on oxides, the gap in r²SCAN with a U missed measured ones by 0.5 eV on average, and was about as often too wide as too narrow.", "r²SCAN+U can choose the wrong magnetic order, or give one to a crystal that really has none.", "With a U, an order of the d orbitals can distort a crystal far more than it really does."], "values": {"curie_temperature_K": 20, "mean_field_temperature_K": 32, "curie_weiss_temperature_K": 31, "model_keeps_the_order": true, "magnon_bandwidth_meV": 9.4, "spin_wave_stiffness_meV_Å2": 10, "exchange_stiffness_pJ_per_m": 0.26, "mean_spins_with_what_they_induce_μB": {"Co1": 3.0, "Co2": 3.0}, "chief_couplings": [{"pair": "Co1–Co2", "distance_Å": 2.99, "neighbours": 2, "J_meV": 2.76}, {"pair": "Co1–Co2", "distance_Å": 2.99, "neighbours": 2, "J_meV": 0.94}, {"pair": "Co1–Co2", "distance_Å": 4.92, "neighbours": 2, "J_meV": 0.09}, {"pair": "Co1–Co2", "distance_Å": 4.96, "neighbours": 2, "J_meV": 0.42}, {"pair": "Co1–Co2", "distance_Å": 5.2, "neighbours": 2, "J_meV": -0.25}, {"pair": "Co1–Co2", "distance_Å": 5.2, "neighbours": 2, "J_meV": 0.11}, {"pair": "Co1–Co2", "distance_Å": 6.5, "neighbours": 2, "J_meV": 0.14}, {"pair": "Co1–Co2", "distance_Å": 6.54, "neighbours": 2, "J_meV": 0.2}, {"pair": "Co1–Co2", "distance_Å": 6.57, "neighbours": 2, "J_meV": 0.13}, {"pair": "Co1–Co2", "distance_Å": 6.6, "neighbours": 2, "J_meV": 0.11}, {"pair": "Co2–Co2", "distance_Å": 3.01, "neighbours": 1, "J_meV": 1.74}, {"pair": "Co2–Co2", "distance_Å": 3.01, "neighbours": 1, "J_meV": 0.99}, {"pair": "Co2–Co2", "distance_Å": 4.94, "neighbours": 2, "J_meV": -0.04}, {"pair": "Co2–Co2", "distance_Å": 5.16, "neighbours": 2, "J_meV": -0.57}, {"pair": "Co2–Co2", "distance_Å": 5.76, "neighbours": 2, "J_meV": -0.07}, {"pair": "Co2–Co2", "distance_Å": 5.79, "neighbours": 2, "J_meV": 0.18}, {"pair": "Co2–Co2", "distance_Å": 5.79, "neighbours": 2, "J_meV": 0.12}, {"pair": "Co2–Co2", "distance_Å": 5.98, "neighbours": 2, "J_meV": 0.18}, {"pair": "Co2–Co2", "distance_Å": 5.98, "neighbours": 2, "J_meV": -0.15}, {"pair": "Co2–Co2", "distance_Å": 6.02, "neighbours": 2, "J_meV": -0.17}, {"pair": "Co2–Co2", "distance_Å": 6.5, "neighbours": 4, "J_meV": 0.1}, {"pair": "Co1–Co1", "distance_Å": 5.13, "neighbours": 4, "J_meV": 0.25}, {"pair": "Co1–Co1", "distance_Å": 6.02, "neighbours": 2, "J_meV": 0.07}, {"pair": "Co1–Co1", "distance_Å": 7.06, "neighbours": 2, "J_meV": 0.01}, {"pair": "Co1–Co1", "distance_Å": 7.13, "neighbours": 2, "J_meV": 0.01}]}, "measured": ["The measured Néel temperature is 11 K, with a further, ferromagnetic transition at about 6 K, by heat capacity, on a polycrystal (Rogado et al., arXiv:cond-mat/0211572, 2002).", "Measured on Co3V2O8 (kagomé staircase, Cmce): Curie-Weiss temperature 14 K."], "structure": {"cell": {"a": 6.023, "b": 11.518, "c": 8.294}, "sites": [["Co", "4a", 0, 0.2482, 0], ["Co", "8b", 0.2496, 0.3834, 0.2484], ["V", "4a", 0, 0.1273, 0.3815], ["V", "4a", 0, 0.3725, 0.6189], ["O", "4a", 0, 0.0003, 0.7745], ["O", "4a", 0, 0.2484, 0.247], ["O", "4a", 0, 0.2502, 0.7521], ["O", "4a", 0, 0.4983, 0.7294], ["O", "8b", 0.23, 0.3687, 0.4995], ["O", "8b", 0.2305, 0.1333, 0.5004]], "relaxed_in": "r²SCAN+U (U = 2.3 eV on Co and 1 eV on V)", "starting_structure": "a measured one from the Crystallography Open Database"}, "ground_state": {"method": "r²SCAN+U", "program": "dft", "energy_above_hull_meV_per_atom": 0, "magnetic_order": "ferromagnetic"}, "notes_on_the_results": {"notes": ["They are fitted to E = −Σ J e·e over pairs of unit vectors, so a positive J favours parallel spins. There are 27 couplings, out to 7.1 Å, which take in those of longer bonds. Of the couplings, 1 is too small to tell from none, and taken as none. The fit misses the energies by 0.01 meV per spin, where those energies span 6.2 meV per spin.", "All of one atom's couplings add up to: Co1 +10.5, Co2 +6.70 meV.", "In the model this order is stable against every small turn, so no spiral, canting or other order lies lower.", "The magnons are from linear spin-wave theory without anisotropy. Their stiffness is the geometric mean of three principal values that run from 8.7 to 12 meV Å².", "The remaining notes are on the crystal's structure and ground state.", "The crystal's relaxation began in space group Cmce with 26 atoms in the primitive cell, and didn't keep that symmetry."]}, "run_times": {"this_property": ["r²SCAN+U single point, 2 runs (26 atoms, 45 k-points, spin-polarised): 44 to 49 s each on 4 vCPUs (AMD EPYC).", "r²SCAN+U single point, 43 runs (spin-polarised): from 21 s (26 atoms, 45 k-points) to 82 s (52 atoms, 24 k-points) on 16 vCPUs (AMD EPYC), summing to 35 min.", "UppASD, classical Heisenberg Monte Carlo temperature scan with the model's ground state and spin waves (6 spins and 94 couplings per cell, supercells of some thousands of spins): 22 s on 16 vCPUs (AMD EPYC).", "Together these used 9.5 vCPU-hours."]}}